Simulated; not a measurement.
{"property": "hyperfine couplings of a paramagnetic defect, as ESR and ENDOR would see them", "host": "rock-salt MgO", "formula": "MgO", "defect": "Li on a site of Mg next to Na on a site of Mg", "symbol": "Li_Mg–Na_Mg", "charge": 0, "spin_S": "1", "method": "Every coupling is calculated by DFT, and not measured, in the plane-wave PAW program VASP 6.6.1 (a patched build), with the tensors as in Szász, Hornos, Marsman and Gali (Phys. Rev. B 88, 075202). Each is under its method's name: the screened hybrid HSE06; DD-PBE0, an unscreened hybrid with a share of 1/ε∞ = 0.333 of exact exchange (with ε∞ from r²SCAN in our DFT code); the meta-GGA r²SCAN; or the GGA PBEsol. With less exact exchange a trapped carrier tends to spread further. The cell has 160 sites, on r²SCAN's lattice from our DFT code, with the Γ point alone, a cutoff of 435 eV and the PAW files Li_sv_GW, Mg_pv, Na_pv and O. The starting structure and the spin came from an earlier search over sites, shapes and spins, in r²SCAN and HSE06 in our DFT code. HSE06 relaxed it at that spin, aiming at forces under 0.05 eV/Å. Each method was then made self-consistent at that one structure and spin, from HSE06's orbitals. The contact term includes VASP's perturbative term for the core's polarisation at O, which VASP finds with a GGA's potential in every method. It leaves out the frozen core's polarisation at Mg and Na. No zero-field splitting is given, since this method can't give one for spins on heavier atoms or on separate anions. The calculation is scalar-relativistic, with no spin–orbit coupling, and so has no g shift and no orbital term. It has no vibrations either. Nuclear spins, moments and abundances are from EasySpin's table, after Stone (IAEA INDC(NDS)-0658 and 0650).", "lab_check": "For nuclei other than transition-metal guests' own, the method passed its check against 73 measured couplings of 45 centres: HSE06's median error in a coupling's size was 7%, with 65 within 30%. DD-PBE0's was 7%, r²SCAN's 10% and PBEsol's 19%. HSE06's median error in 16 measured quadrupole couplings' sizes was 8%, and 58 of 71 centres had the point group of their source's model. Signs weren't checked, and many of the measured values were read from abstracts or from others' tables. Another 8 measured centres have no finished calculation.", "known_error": "In tests in HSE06 on a few centres, the largest coupling of the atom with the most spin changed by up to 7% in a cell twice as large (5 centres, in SiC, AlN, Si₃N₄ and HfO₂), by up to 3% with a higher cutoff and finer grids (9 centres), and by under 1% when relaxed further (10). In the first two of those tests, weaker couplings changed by up to 11% and 6%. All of those were at the Γ point. For five more centres in smaller cells of InGaZnO₄, In₂O₃ and ZnO, three of them at a mean-value point, the higher cutoff and finer grids changed none by over 4%. In narrower gaps the spin reaches further, and the errors are larger: for Se⁺ in Si, in PBEsol, 512 sites on a mesh changed the nearest Si's coupling by about 20%, and a weaker one by over a factor of two. Each PAW file was tested on a few small radicals or free ions, against all-electron X2C in PySCF in the same functional, with the coupling's operator by our own code. Each isotope below has VASP's error in a for the worst test with s-like spin, and for the worst with pure p or d spin, whose a comes from polarisation alone, where there was such a test. Those errors are percentages of the all-electron HSE06 value, and a positive one lies on the side away from zero. With p or d spin, much of r²SCAN's and PBEsol's difference from HSE06 in a is this error in the core's treatment, so b and the atoms' spins compare the functionals more fairly. The field gradients weren't tested in that way. Quadrupole couplings of B, Zn, Ga, Ge and In may be somewhat off. Searching 61 defects again, with three times the random moves, found a lower state at 7 of their 183 stable charges (4%).", "definitions": "Couplings are for H = S·A·I, with the state's whole spin S, and include the sign of the isotope's magnetic moment. The isotropic part a is the contact term. The axial part b is half of the dipolar principal value of largest size, so an axial tensor has a + 2b along its axis and a − b across it. At g = 2, 28.0 MHz splits a line by 1 mT. Vzz is the electric field gradient's principal value of largest size, and η is |Vxx − Vyy|/|Vzz|. In the methods other than HSE06, b and Vzz are from the principal values whose axes lie nearest to HSE06's. An atom's spin is the net spin, in electrons, of all the space that is nearer to it than to any other atom, so a vacancy's is shared among its neighbours. The parts by angular momentum are those within its PAW sphere, which misses much of a diffuse orbital and can take in some of a neighbour's. Places are in Å from the defect's middle. They and the axes are in the Cartesian frame of the primitive cell below. A small v is a vacancy.", "notes": ["DD-PBE0 gathers the spin more tightly, and has a force of 0.2 eV/Å at this structure. In a host that screens so weakly HSE06 can still spread a hole too far.", "The quadrupole coupling of Li may be somewhat too large. "], "structure_in_HSE06": {"in_words": "One Na lies on a 6-fold site of Mg, with 6 O at 2.20 to 2.27 Å. One Li lies 0.30 Å from a 6-fold site of Mg, with 6 O at 1.96 to 2.41 Å. Those two atoms are 3.29 Å apart.", "atoms_as_element_x_y_z_spin": ["Na 0.00 -1.16 1.16 0.00", "Li 0.00 1.16 -1.16 0.00", "O 0.00 3.11 -0.96 0.01", "O 0.00 0.96 -3.11 0.01", "O 2.09 0.93 -0.93 0.08", "O -2.09 0.93 -0.93 0.08", "O 2.20 -1.14 1.14 0.01", "O -2.20 -1.14 1.14 0.01", "O 0.00 -1.16 3.37 0.00", "O 0.00 -3.38 1.15 0.00", "O 0.00 -1.24 -1.11 0.72", "O 0.00 1.11 1.24 0.72", "Mg 0.00 3.05 -3.05 0.00", "Mg -2.08 0.95 -3.04 0.00", "Mg 2.08 3.04 -0.95 0.00", "Mg 2.08 0.95 -3.04 0.00", "Mg -2.08 3.04 -0.95 0.00"]}, "spin_on_all_atoms_by_element": {"HSE06": {"Li": 0.0, "Mg": -0.04, "Na": 0.0, "O": 2.03}, "DD-PBE0": {"Li": 0.0, "Mg": -0.03, "Na": 0.01, "O": 2.02}, "r²SCAN": {"Li": 0.0, "Mg": -0.04, "Na": 0.0, "O": 2.04}, "PBEsol": {"Li": 0.0, "Mg": -0.03, "Na": 0.0, "O": 2.03}}, "isotopes": {"²³Na": {"I": "3/2", "γ/2π_MHz/T": 11.269, "Q_barn": 0.104, "natural_abundance_percent": 100.0, "tests_on_radicals": {"with s-like spin": {"all_electron_a_in_HSE06_MHz": 877, "VASP's_error_percent": {"HSE06": -3, "r²SCAN": -13, "PBEsol": -3}}}}, "⁷Li": {"I": "3/2", "γ/2π_MHz/T": 16.548, "Q_barn": -0.04, "natural_abundance_percent": 92.41, "tests_on_radicals": {"with s-like spin": {"all_electron_a_in_HSE06_MHz": 385, "VASP's_error_percent": {"HSE06": -5, "r²SCAN": -7, "PBEsol": -4}}}}, "¹⁷O": {"I": "5/2", "γ/2π_MHz/T": -5.774, "Q_barn": -0.0256, "natural_abundance_percent": 0.038, "tests_on_radicals": {"with s-like spin": {"all_electron_a_in_HSE06_MHz": -275, "VASP's_error_percent": {"HSE06": 3, "r²SCAN": 15, "PBEsol": 6}}, "with pure p spin": {"all_electron_a_in_HSE06_MHz": -58.8, "VASP's_error_percent": {"HSE06": 5, "r²SCAN": 69, "PBEsol": 19}}, "VASP's_error_in_b_in_HSE06_percent": 2}}, "²⁵Mg": {"I": "5/2", "γ/2π_MHz/T": -2.608, "Q_barn": 0.199, "natural_abundance_percent": 10.0, "tests_on_radicals": {"with s-like spin": {"all_electron_a_in_HSE06_MHz": -177, "VASP's_error_percent": {"HSE06": 0, "r²SCAN": -6, "PBEsol": 0}}, "VASP's_error_in_b_in_HSE06_percent": 1}}}, "about_the_shells": "No symmetry was imposed on the runs. The approximate point group has those of the crystal's operations that keep the nearby atoms within 0.07 Å (0.2 Å in a flexible network, if its bonds match), and the main spins and their couplings within 15%, in HSE06 or on a mesh if one was run. Spins and tensors are averaged over it, since the supercell and its k-point often have less symmetry than the defect. Where they split like nuclei by more than that, the group found is too low. A shell is the nuclei of one element that lie about as far from the defect's middle and whose principal values match within about 5% of the largest, by symmetry or by chance. Its values are their mean, and its place, neighbours and axis are those of one of them. Only the defect's own atoms, those with the most spin and the most strongly coupled are given, and none that lies nearly as close to the defect's image in the next cell. The values are for one frozen structure, whose spin can be gathered on fewer atoms than ESR finds. A real centre that hops or tunnels between like distortions shows their average, and one on another of the host's sites may differ.", "approximate_point_group": "C2v", "shells": [{"nucleus": "²³Na", "count": 1, "role": "the defect's own", "place_Å": "0.00 -1.16 1.16", "from_the_nearest_atom_with_the_most_spin_Å": 2.27, "neighbours": "6 O at 2.20 to 2.27 Å", "spin_on_each_atom": {"HSE06": 0.003, "DD-PBE0": 0.005, "r²SCAN": 0.0, "PBEsol": -0.001}, "spin_in_its_sphere_in_HSE06": {"s": -0.001, "p": 0.001}, "isotropic_a_MHz": {"HSE06": -3.71, "DD-PBE0": -2.7, "r²SCAN": -4.1, "PBEsol": -4.2}, "axial_b_MHz": {"HSE06": -1.06, "DD-PBE0": -1.19, "r²SCAN": -0.61, "PBEsol": -0.44}, "principal_values_in_HSE06_MHz": [-5.84, -3.18, -2.11], "axis_of_b_in_HSE06": "1.00 0.00 0.00", "quadrupole_coupling_eQVzz/h_MHz": {"HSE06": -2.94, "DD-PBE0": -3.31, "r²SCAN": -1.93, "PBEsol": -1.4}, "η_in_HSE06": 0.61}, {"nucleus": "⁷Li", "count": 1, "role": "the defect's own", "place_Å": "0.00 1.16 -1.16", "from_the_nearest_atom_with_the_most_spin_Å": 2.4, "neighbours": "4 O at 1.96 to 2.11 Å", "spin_on_each_atom": {"HSE06": -0.001, "DD-PBE0": 0.002, "r²SCAN": -0.002, "PBEsol": 0.001}, "spin_in_its_sphere_in_HSE06": {"s": -0.001, "p": -0.001}, "isotropic_a_MHz": {"HSE06": -4.07, "DD-PBE0": -3.95, "PBEsol": -1.77}, "axial_b_MHz": {"HSE06": -0.71, "DD-PBE0": -0.88, "r²SCAN": -0.43, "PBEsol": -0.32}, "principal_values_in_HSE06_MHz": [-5.5, -3.81, -2.9], "axis_of_b_in_HSE06": "1.00 0.00 0.00", "quadrupole_coupling_eQVzz/h_MHz": {"HSE06": -0.12, "DD-PBE0": -0.13, "r²SCAN": -0.1, "PBEsol": -0.07}}, {"nucleus": "¹⁷O", "count": 2, "role": "the one with the most spin in HSE06", "place_Å": "0.00 -1.24 -1.11", "neighbours": "4 Mg at 2.03 to 2.15 Å and 1 Na at 2.27 Å", "spin_on_each_atom": {"HSE06": 0.719, "DD-PBE0": 0.788, "r²SCAN": 0.552, "PBEsol": 0.427}, "spin_in_its_sphere_in_HSE06": {"s": 0.01, "p": 0.581}, "isotropic_a_MHz": {"HSE06": -17.0, "DD-PBE0": -19.6, "r²SCAN": -30.7, "PBEsol": -7.43}, "core's_part_of_a_in_HSE06_MHz": 45.6, "axial_b_MHz": {"HSE06": -54.4, "DD-PBE0": -59.3, "r²SCAN": -41.8, "PBEsol": -27.3}, "principal_values_in_HSE06_MHz": [-126, 37.5, 37.4], "axis_of_b_in_HSE06": "0.00 0.87 0.50", "quadrupole_coupling_eQVzz/h_MHz": {"HSE06": -14.3, "DD-PBE0": -15.7, "r²SCAN": -10.7, "PBEsol": -6.77}, "η_in_HSE06": 0.07}, {"nucleus": "¹⁷O", "count": 2, "place_Å": "0.00 3.00 3.21", "from_the_nearest_atom_with_the_most_spin_Å": 2.73, "neighbours": "6 Mg at 2.10 to 2.17 Å", "spin_on_each_atom": {"HSE06": 0.128, "DD-PBE0": 0.107, "r²SCAN": 0.126, "PBEsol": 0.105}, "spin_in_its_sphere_in_HSE06": {"s": 0.003, "p": 0.113}, "isotropic_a_MHz": {"HSE06": -7.31, "DD-PBE0": -8.11, "r²SCAN": -9.21, "PBEsol": -3.15}, "core's_part_of_a_in_HSE06_MHz": 9.12, "axial_b_MHz": {"HSE06": -10.8, "DD-PBE0": -9.26, "r²SCAN": -10.4, "PBEsol": -7.99}, "principal_values_in_HSE06_MHz": [-28.9, 3.52, 3.5], "axis_of_b_in_HSE06": "0.00 0.70 0.72", "quadrupole_coupling_eQVzz/h_MHz": {"HSE06": -2.57, "DD-PBE0": -2.2, "r²SCAN": -2.28, "PBEsol": -1.58}, "η_in_HSE06": 0.19}, {"nucleus": "¹⁷O", "count": 2, "place_Å": "2.09 0.93 -0.93", "from_the_nearest_atom_with_the_most_spin_Å": 3.02, "neighbours": "5 Mg at 2.07 to 2.13 Å and 1 Li at 2.11 Å", "spin_on_each_atom": {"HSE06": 0.083, "DD-PBE0": 0.063, "r²SCAN": 0.11, "PBEsol": 0.098}, "spin_in_its_sphere_in_HSE06": {"s": 0.002, "p": 0.073}, "isotropic_a_MHz": {"HSE06": -4.91, "DD-PBE0": -5.06, "r²SCAN": -7.36, "PBEsol": -2.15}, "core's_part_of_a_in_HSE06_MHz": 5.88, "axial_b_MHz": {"HSE06": -5.8, "DD-PBE0": -4.61, "r²SCAN": -6.92, "PBEsol": -5.14}, "principal_values_in_HSE06_MHz": [-16.5, 2.23, -0.43], "axis_of_b_in_HSE06": "0.90 0.31 -0.31", "quadrupole_coupling_eQVzz/h_MHz": {"HSE06": -1.39, "DD-PBE0": -1.16, "r²SCAN": -1.57, "PBEsol": -1.1}, "η_in_HSE06": 0.27}, {"nucleus": "²⁵Mg", "count": 2, "place_Å": "0.00 -3.37 -0.89", "from_the_nearest_atom_with_the_most_spin_Å": 2.14, "neighbours": "6 O at 2.02 to 2.14 Å", "spin_on_each_atom": {"HSE06": 0.002, "DD-PBE0": 0.003, "r²SCAN": 0.002, "PBEsol": 0.003}, "spin_in_its_sphere_in_HSE06": {"s": -0.002, "d": 0.002}, "isotropic_a_MHz": {"HSE06": 2.6, "DD-PBE0": 2.51, "r²SCAN": 2.01, "PBEsol": 1.41}, "axial_b_MHz": {"HSE06": -0.35, "DD-PBE0": -0.39, "r²SCAN": -0.27, "PBEsol": -0.22}, "principal_values_in_HSE06_MHz": [2.95, 2.94, 1.91], "axis_of_b_in_HSE06": "0.00 1.00 0.10", "quadrupole_coupling_eQVzz/h_MHz": {"HSE06": 3.36, "DD-PBE0": 4.19, "r²SCAN": 1.85, "PBEsol": 0.75}, "η_in_HSE06": 0.74}, {"nucleus": "²⁵Mg", "count": 2, "place_Å": "0.00 -1.09 -3.13", "from_the_nearest_atom_with_the_most_spin_Å": 2.03, "neighbours": "6 O at 2.03 to 2.13 Å", "spin_on_each_atom": {"HSE06": -0.004, "DD-PBE0": -0.004, "r²SCAN": -0.004, "PBEsol": -0.002}, "spin_in_its_sphere_in_HSE06": {"s": -0.002, "p": -0.001}, "isotropic_a_MHz": {"HSE06": 1.92, "DD-PBE0": 1.88, "r²SCAN": 1.44, "PBEsol": 1.22}, "axial_b_MHz": {"HSE06": -0.21, "DD-PBE0": -0.24, "r²SCAN": -0.14, "PBEsol": -0.11}, "principal_values_in_HSE06_MHz": [2.14, 2.12, 1.49], "axis_of_b_in_HSE06": "0.00 0.13 0.99", "quadrupole_coupling_eQVzz/h_MHz": {"HSE06": -2.16, "DD-PBE0": -1.44, "r²SCAN": -3.92, "PBEsol": -4.47}, "η_in_HSE06": 0.69}, {"nucleus": "²⁵Mg", "count": 4, "place_Å": "-2.14 -1.14 -0.94", "from_the_nearest_atom_with_the_most_spin_Å": 2.15, "neighbours": "6 O at 2.07 to 2.15 Å", "spin_on_each_atom": {"HSE06": -0.006, "DD-PBE0": -0.006, "r²SCAN": -0.006, "PBEsol": -0.004}, "spin_in_its_sphere_in_HSE06": {"s": -0.001, "p": -0.001, "d": -0.001}, "isotropic_a_MHz": {"HSE06": 1.13, "DD-PBE0": 1.08, "r²SCAN": 1.14, "PBEsol": 1.07}, "axial_b_MHz": {"HSE06": -0.1, "DD-PBE0": -0.12, "r²SCAN": -0.06, "PBEsol": -0.04}, "principal_values_in_HSE06_MHz": [1.27, 1.19, 0.92], "axis_of_b_in_HSE06": "1.00 0.00 -0.02", "quadrupole_coupling_eQVzz/h_MHz": {"HSE06": 3.45, "DD-PBE0": 3.95, "r²SCAN": 2.32, "PBEsol": 1.47}, "η_in_HSE06": 0.13}], "agreement_between_methods": {"about": "Each is against HSE06. The overlap is 1 − Σ|s − s′|/Σ(|s| + |s′|) over all atoms, and is 1 where their spins are the same. The counts and the mean are over the shells above that have a principal value of 5 MHz or more in HSE06, and the mean is of the changes' sizes, in the principal value whose axis lies nearest to that of HSE06's largest.", "DD-PBE0": {"overlap_of_the_atoms'_spins": 0.93, "shells_with_the_same_sign_of_a": "5 of 5", "same_strongest_shell": true, "mean_change_in_the_largest_principal_value_percent": 10}, "r²SCAN": {"overlap_of_the_atoms'_spins": 0.83, "shells_with_the_same_sign_of_a": "4 of 4", "same_strongest_shell": true, "mean_change_in_the_largest_principal_value_percent": 12}, "PBEsol": {"overlap_of_the_atoms'_spins": 0.69, "shells_with_the_same_sign_of_a": "5 of 5", "same_strongest_shell": true, "mean_change_in_the_largest_principal_value_percent": 36}}, "host_crystal": {"space_group": "Fm-3m", "primitive_cell_Å": ["2.1019 -2.1019 0.0000", "-2.1019 0.0000 -2.1019", "2.1019 2.1019 0.0000"], "supercell_matrix": [[1, 4, 5], [-1, -2, 3], [3, -2, -1]], "nearest_image_Å": 12.6}, "run_times": ["a rough start in PBEsol or PBEsol+U, an HSE06 relaxation, and the couplings in HSE06 and then in the three other methods, in VASP (160 atoms): 3,091 s on 16 vCPUs (Intel Xeon)."]}